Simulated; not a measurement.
{"formula": "KYTe2", "space_group": "R-3m", "property": "phonon spectrum", "method": {"name": "harmonic phonons by finite displacements in r²SCAN+rVV10", "program": "The DFT code for the forces and phonopy 4.13 for the interpolation, with our own scripts for the force constants and sums", "known_error": "In our tests of r²SCAN on insulators without moments, the highest optical frequency at Γ, without any longitudinal shift, was typically 1.3% from the measured one (91 crystals) and the entropy at 298 K 1.2% (62), with nine in ten within about 6 and 4%, but one soft polar mode was 30% too low."}, "notes": ["The force constants are from frozen waves at 8 distinct wavevectors, on a superlattice that is at least 17 Å across.", "The LO–TO splitting is from Born charges and ε∞ found by perturbation theory with r²SCAN.", "The optical frequencies at Γ are without the shift of the longitudinal modes.", "The sums over the modes are given whether or not the crystal survives to each temperature, and leave out anharmonicity and thermal expansion.", "An instability between the calculated wavevectors could be missed, as could a weak one to a uniform strain.", "The Debye temperature is that of a Debye spectrum with the same mean frequency, and can lie far from the usual one, which rests on the sound waves.", "The dispersion's lines are in the reciprocal axes of the conventional cell, and run from Γ up to the wave that doubles the primitive cell. A point with * is interpolated, which is least sure for the lowest branches, and can make a real mode imaginary. At ζ = 0 the longitudinal modes have their shift for that direction.", "Wavevectors q are in the reciprocal axes of the conventional cell.", "The values leave out spin–orbit coupling.", "The remaining notes are on the crystal's structure and ground state.", "The gap in r²SCAN+rVV10 is typically 20 to 30% too narrow, by our tests.", "With spin–orbit coupling a gap in r²SCAN+rVV10 is usually too narrow, so it needn't be nearer the real one than the gap without."], "structure": {"cell": {"a": 4.464, "c": 24.301}, "sites": [["K", "3a", 0, 0, 0], ["Y", "3b", 0, 0, 0.5], ["Te", "6c", 0, 0, 0.2373]], "relaxed_in": "r²SCAN+rVV10", "starting_structure": "a calculated one from the Materials Project"}, "values": {"has_imaginary_modes": false, "highest_frequency_cm-1": 197, "optical_frequencies_at_gamma_cm-1": [94, 94, 101, 101, 120, 132, 132, 137, 186], "highest_longitudinal_frequency_at_gamma_cm-1": 197, "frequencies_at_zone_boundary_cm-1": {"q = (0, 0, 3/2)": [34, 34, 50, 74, 74, 101, 114, 114, 130, 130, 167, 196], "q = (0, 1/2, 1)": [54, 54, 78, 94, 99, 105, 117, 119, 132, 135, 143, 182], "q = (1/2, 0, 1/2)": [64, 67, 77, 89, 93, 100, 117, 128, 133, 134, 140, 178]}, "dispersion_cm-1": {"(ζ, 0, 0)": {"ζ = 0": [0, 0, 0, 94, 94, 101, 101, 120, 132, 137, 186, 188], "ζ = 3/8*": [59, 60, 77, 78, 96, 107, 117, 125, 129, 137, 145, 182], "ζ = 3/4": [36, 39, 60, 94, 103, 103, 114, 123, 133, 137, 158, 173], "ζ = 9/8*": [31, 39, 48, 75, 87, 106, 113, 114, 129, 141, 167, 187], "ζ = 3/2": [54, 54, 78, 94, 99, 105, 117, 119, 132, 135, 143, 182]}, "(ζ, ζ, 0)": {"ζ = 0": [0, 0, 0, 94, 94, 101, 101, 120, 132, 137, 186, 188], "ζ = 1/6*": [42, 58, 72, 87, 89, 105, 113, 125, 132, 141, 157, 177], "ζ = 1/4": [55, 67, 73, 97, 99, 111, 114, 123, 131, 141, 150, 166], "ζ = 1/3*": [65, 78, 78, 88, 98, 110, 120, 130, 130, 136, 156, 157], "ζ = 1/2": [54, 54, 78, 94, 99, 105, 117, 119, 132, 135, 143, 182]}, "(0, 0, ζ)": {"ζ = 0": [0, 0, 0, 94, 94, 101, 101, 120, 132, 132, 162, 197], "ζ = 3/8*": [11, 11, 17, 90, 90, 105, 105, 118, 131, 131, 163, 197], "ζ = 3/4*": [22, 22, 32, 83, 83, 109, 109, 111, 131, 131, 165, 196], "ζ = 9/8*": [30, 30, 45, 77, 77, 104, 113, 113, 130, 130, 166, 196], "ζ = 3/2": [34, 34, 50, 74, 74, 101, 114, 114, 130, 130, 167, 196]}}, "density_of_states": {"bin_width_cm-1": 10, "percent_of_modes": [0, 0, 1, 2, 4, 6, 5, 6, 7, 9, 8, 8, 9, 15, 6, 2, 3, 5, 2, 0]}, "mean_frequency_cm-1": 108, "mean_frequency_by_element_cm-1": {"K": 115, "Y": 128, "Te": 95}, "debye_temperature_of_the_mean_frequency_K": 208, "widest_gap_cm-1": 0, "zero_point_energy_meV_per_atom": 20.2, "vibrational_free_energy_meV_per_atom": {"50 K": 19, "100 K": 12, "200 K": -15, "298 K": -55, "600 K": -220, "1000 K": -499}, "vibrational_entropy_J_per_K_mol_atoms": {"50 K": 6.8, "100 K": 18.3, "200 K": 33.7, "298 K": 43.3, "600 K": 60.5, "1000 K": 73.2}, "isochoric_heat_capacity_J_per_K_mol_atoms": {"50 K": 12.2, "100 K": 20.2, "200 K": 23.6, "298 K": 24.3, "600 K": 24.8, "1000 K": 24.9}, "isochoric_specific_heat_at_298_K_J_per_g_K": 0.254, "mean_on_site_force_constant_N_per_m": {"K": 32, "Y": 96, "Te": 77}, "rms_displacement_along_one_axis_at_298_K_Å": {"K": 0.138, "Y": 0.106, "Te": 0.106}, "rms_displacement_along_one_axis_at_0_K_Å": {"K": 0.064, "Y": 0.043, "Te": 0.04}, "rms_displacement_by_axis_at_298_K_Å": {"K": {"c": 0.129, "perpendicular to c": 0.143}, "Y": {"c": 0.114, "perpendicular to c": 0.101}, "Te": {"c": 0.107, "perpendicular to c": 0.105}}}, "ground_state": {"method": "r²SCAN+rVV10", "program": "dft", "energy_above_hull_meV_per_atom": 0, "magnetic_order": "none"}, "notes_on_the_results": {"notes": ["The zone's boundary is listed only where a wave doubles the cell. The softest mode there has 70% of its kinetic energy on Te and 30% on Y, and moves the atoms mostly perpendicular to c.", "The spectrum has no gap wider than 6 cm⁻¹."]}, "run_times": {"this_property": ["r²SCAN+rVV10 single point, 7 runs (4 atoms, 256 k-points): 9 to 28 s each on 4 vCPUs (AMD EPYC), summing to 2.5 min.", "r²SCAN+rVV10 single point, 27 runs: from 12 s (8 atoms, 128 k-points) to 38 s (16 atoms, 64 k-points) on 16 vCPUs (AMD EPYC), summing to 9.3 min.", "r²SCAN DFPT permittivity and Born charges with their ground state (4 atoms, 108 k-points, 500-point k-mesh for the density and further k-points of its own for the field's response): 81 s on 4 vCPUs (AMD EPYC).", "phonopy, phonon spectrum and thermal properties from given force constants (4 atoms): 2 s on 4 vCPUs (AMD EPYC).", "phonopy, phonon density of states from given force constants (4 atoms): 2 s on 4 vCPUs (AMD EPYC).", "phonopy, phonon dispersion from given force constants (4 atoms): 1 s on 4 vCPUs (AMD EPYC).", "Together these used 2.8 vCPU-hours."]}}